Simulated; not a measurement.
{"formula": "BaZn2Al6", "space_group": "P4/mmm", "property": "plasma frequency and Fermi velocity", "method": {"name": "r²SCAN", "program": "The DFT code and BoltzTraP2 26.3.1", "known_error": "In our tests on 28 metals, its plasma frequencies missed the measured ones by 13% in the median and were mostly too high, most of all in the magnets Fe and FeSn, at 1.7 and 2.6 times the measured."}, "notes": ["BoltzTraP2 interpolated the bands from 5220 irreducible k-points. The sums over the Fermi surface are at 300 K, without spin–orbit coupling. The plasma frequency is Drude's, unscreened. All electrons are taken to have one mean free path λ, which isn't calculated. Correlations that make electrons heavier are left out."], "values": {"plasma_frequency_eV": 6.97, "rms_fermi_velocity_1e5_m_per_s": 10.8, "resistivity_times_mean_free_path_1e-16_ohm_m2": 12.0, "lowest_plasma_frequency_eV": 3.74, "highest_plasma_frequency_eV": 8.12, "resistivity_times_mean_free_path_along_best_axis_1e-16_ohm_m2": 9.27, "resistivity_times_mean_free_path_along_worst_axis_1e-16_ohm_m2": 29.2}, "structure": {"cell": {"a": 4.706, "c": 8.068}, "sites": [["Ba", "1a", 0, 0, 0], ["Zn", "2h", 0.5, 0.5, 0.1591], ["Al", "1b", 0, 0, 0.5], ["Al", "1d", 0.5, 0.5, 0.5], ["Al", "4i", 0, 0.5, 0.3232]], "relaxed_in": "r²SCAN", "starting_structure": "a calculated one from the Alexandria database"}, "ground_state": {"method": "r²SCAN", "program": "dft", "energy_above_hull_meV_per_atom": 65, "magnetic_order": "none"}, "notes_on_the_results": {"notes": ["The plasma frequency is 8.12 eV in the ab plane and 3.74 along c, with a root mean square of 6.97. On their own k-mesh, these sums have 0.31 states per eV and atom at the Fermi level.", "The resistivity times λ is 9.27 × 10⁻¹⁶ Ω m² in the ab plane and 29.2 along c, with a harmonic mean of 12.0."]}, "run_times": {"this_property": ["r²SCAN single point with band energies (9 atoms, 294 k-points, bands at 50 k-points): 13 s on 4 vCPUs (AMD EPYC).", "r²SCAN single point with band energies, 11 runs (9 atoms, 294 k-points): from 6 s (bands at 126 k-points) to 30 s (bands at 2,610 k-points) on 16 vCPUs (AMD EPYC), summing to 2.4 min.", "BoltzTraP2, band interpolation and Boltzmann transport, 5 runs (9 atoms, 5 bands): from 12 s (50 irreducible k-points) to 37 s (1,920 irreducible k-points) on 4 vCPUs, summing to 92 s.", "BoltzTraP2, band interpolation and Boltzmann transport (9 atoms, 5 bands, 5,220 irreducible k-points): 3.8 min on 32 vCPUs (AMD EPYC).", "Together these used 2.8 vCPU-hours."]}}